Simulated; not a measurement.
{"formula": "C9H9FN2O", "space_group": "P-1", "property": "relaxed structure and formation energy", "method": {"name": "r²SCAN+rVV10", "program": "dft", "known_error": "On molecular and organic crystals with hydrogen in our tests, none with a Hubbard U, it put 14 formation energies 0.1 eV per atom below their measured enthalpies, and made volumes 5% too small, on average. Its competing phases and elements may have used any of our builds. Put on one zero, their energies agreed within 0.13 meV per atom in nine of ten, but about one magnetic run in fifty ended in another state."}, "notes": ["The hull is built from a list of measured and predicted phases of these elements, in the same method. Most of those were relaxed by a learned potential and then loosely by DFT, which in a few left the potential's cell as it was.", "The formation energy leaves out zero-point energy, which matters with so much hydrogen, and in our tests those of compounds rich in N–H bonds lay 0.06 to 0.19 eV per atom below their measured enthalpies.", "The cohesive energy is relative to free atoms, and not to free molecules.", "An organic compound can lie far above the hull and still keep, since its bonds change only over high barriers.", "The groups are judged by their atoms' distances, and leave out bonds to metals.", "A label such as C1 counts that element's sites, in the structure's order.", "The formation energy is relative to graphite, H₂ molecules, O₂ molecules, N₂ molecules and F₂ molecules.", "Our list of phases has no other structure of this formula, so none was compared.", "In a crystal of molecules, the gap in r²SCAN+rVV10 was typically 35 to 45% narrower than by G₀W₀ in our tests."], "structure": {"cell": {"a": 6.737, "b": 6.904, "c": 9.608, "alpha": 67.77, "beta": 80.73, "gamma": 74.22}, "sites": [["C", "2i", 0.0098, 0.2578, 0.3725], ["C", "2i", 0.0272, 0.1244, 0.2929], ["C", "2i", 0.1397, 0.0755, 0.8052], ["C", "2i", 0.151, 0.9314, 0.7223], ["C", "2i", 0.1746, 0.6594, 0.5609], ["C", "2i", 0.2444, 0.5543, 0.0766], ["C", "2i", 0.3308, 0.0756, 0.8659], ["C", "2i", 0.3394, 0.8496, 0.6562], ["C", "2i", 0.3503, 0.7166, 0.5757], ["H", "2i", 0.07, 0.35, 0.9359], ["H", "2i", 0.1756, 0.0632, 0.2439], ["H", "2i", 0.1766, 0.5593, 0.4967], ["H", "2i", 0.2967, 0.0745, 0.981], ["H", "2i", 0.3696, 0.5859, 0.1193], ["H", "2i", 0.3888, 0.22, 0.8005], ["H", "2i", 0.4527, 0.9338, 0.8686], ["H", "2i", 0.4787, 0.8932, 0.6639], ["H", "2i", 0.4974, 0.6593, 0.5228], ["O", "2i", 0.2742, 0.4228, 0.0133], ["N", "2i", 0.0407, 0.8076, 0.176], ["N", "2i", 0.0556, 0.6731, 0.0995], ["F", "2i", 0.1834, 0.3096, 0.3879]], "relaxed_in": "r²SCAN+rVV10", "before_relaxation": {"source": "a measured one from the Crystallography Open Database", "space_group": "P-1", "cell": {"a": 6.847, "b": 7.026, "c": 9.942, "alpha": 70.56, "beta": 81.27, "gamma": 73.98}, "sites": [["C", "2i", 0.0068, 0.2534, 0.3708], ["C", "2i", 0.0221, 0.1196, 0.2947], ["C", "2i", 0.1417, 0.078, 0.8042], ["C", "2i", 0.1524, 0.9305, 0.724], ["C", "2i", 0.1727, 0.6578, 0.5688], ["C", "2i", 0.2381, 0.5592, 0.0767], ["C", "2i", 0.3324, 0.087, 0.8542], ["C", "2i", 0.3367, 0.8417, 0.6637], ["C", "2i", 0.3447, 0.7084, 0.5867], ["H", "2i", 0.0521, 0.3376, 0.9324], ["H", "2i", 0.148, 0.0627, 0.2557], ["H", "2i", 0.1781, 0.5669, 0.5177], ["H", "2i", 0.3052, 0.1043, 0.9476], ["H", "2i", 0.3481, 0.5816, 0.1087], ["H", "2i", 0.3809, 0.2023, 0.7889], ["H", "2i", 0.4339, 0.96, 0.8584], ["H", "2i", 0.4557, 0.8723, 0.6754], ["H", "2i", 0.4693, 0.6517, 0.546], ["O", "2i", 0.2716, 0.4257, 0.017], ["N", "2i", 0.0361, 0.8139, 0.1724], ["N", "2i", 0.0531, 0.6745, 0.0985], ["F", "2i", 0.178, 0.301, 0.3885]]}}, "values": {"formation_energy_eV_per_atom": -0.196, "energy_above_hull_meV_per_atom": 281, "cohesive_energy_eV_per_atom": 4.91, "band_gap_eV": 3.05, "gap_is_direct": false, "least_direct_gap_eV": 3.09, "density_g_per_cm3": 1.51, "volume_Å3_per_atom": 9.03, "magnetic_order": "none", "covalent_groups_of_non_metals_per_formula_unit": {"C9H9FN2O": 1}, "dimensions_of_bonding": 0, "is_polar": false, "nearest_neighbours_Å": {"H–N": 1.03, "C–H": 1.08, "C–O": 1.23, "C–N": 1.29, "C–F": 1.36, "C–C": 1.37}, "neighbours": {"C1": "1 F at 1.36 Å and 2 C at 1.37 and 1.38 Å", "C2, C5, C8 and C9": "1 H at 1.08 Å and 2 C at 1.37 to 1.40 Å (C–C–C 117 to 121°)", "C3": "1 N at 1.29 Å and 2 C at 1.47 and 1.50 Å", "C4": "3 C (2 at 1.40 and 1 at 1.47 Å)", "C6": "1 H at 1.10 Å, 1 O at 1.23 Å and 1 N at 1.35 Å (O–C–N 123°)", "C7": "3 H (2 at 1.09 and 1 at 1.10 Å) and 1 C at 1.50 Å", "H1": "1 N at 1.03 Å, facing 1 O at 1.92 Å (N–H···O 171°)", "H2, H3, H4, H5, H6, H7, H8 and H9": "1 C at 1.08 to 1.10 Å", "O": "1 C at 1.23 Å", "N1": "1 C at 1.29 Å and 1 N at 1.36 Å (C–N–N 118°)", "N2": "1 H at 1.03 Å, 1 C at 1.35 Å and 1 N at 1.36 Å (C–N–N 118°)", "F": "1 C at 1.36 Å"}, "lowest_mixture_of_other_formulas": [{"formula": "C", "share_of_atoms": 0.409}, {"formula": "NH3·H2O", "space_group": "Pbca", "share_of_atoms": 0.318, "formation_energy_eV_per_atom": -0.675}, {"formula": "NH4F", "space_group": "P-43m", "share_of_atoms": 0.273, "formation_energy_eV_per_atom": -0.962, "structure_is_from": "our own calculations"}], "energy_above_that_mixture_meV_per_atom": 281}, "measured": ["Measured at an unlisted temperature: a = 6.847 Å, b = 7.026 Å, c = 9.942 Å, α = 70.56°, β = 81.27° and γ = 73.98° (Shafiq et al., Acta Crystallographica E, 2009; COD 2223788). The relaxed volume is 8.2% smaller. In the measured cell, the relaxed fractional coordinates put every atom but H within 0.12 Å of its measured place, and every H within 0.34 Å. A measured place of H is often rough, above all where it was found with X-rays, which hardly see H and put it too near the atom that it is bonded to.", "Measured: volume 9.83 Å³/atom (296 K, diffraction)."], "notes_on_the_results": {"notes": ["DFT reaches this structure both by itself and after a learned potential has taken the relaxation's first steps. No distortion of lower symmetry was looked for, except any that an order of spins or orbitals brings, so the crystal may be unstable against one.", "Its volume ends 8% smaller than in the measured structure from which it began. The calculation leaves out thermal and zero-point expansion.", "The strongest bonds, judged by their lengths, form separate C₉H₉ON₂F groups, and the shortest contact between those is H–O at 1.92 Å. Between atoms other than H it is C–F at 2.85 Å.", "The NH₄F in the mixture lies 11 meV per atom below a measured form, which is in space group P6_3mc (COD 2107259).", "No moments survive from a start with parallel spins.", "The band gap is indirect, from the zone-boundary point k = (0, 0.5, 0) to the zone-boundary point k = (0.5, 0.5, 0.5). The least direct gap lies at a point near k = (0.3, 0.55, 0.59). Here k is in the reciprocal axes of the conventional cell."]}, "run_times": {"relaxation_and_ground_state": ["The learned potential PET-MAD, first guess at the structure, which DFT may not use (44 atoms): 41 s on 4 vCPUs (AMD EPYC).", "r²SCAN+rVV10 single point, 2 runs (44 atoms, 24 k-points, spin-polarised): 8 to 12 s each on 16 vCPUs.", "r²SCAN+rVV10 relaxation, 5 runs (44 atoms): from 9 s (24 k-points, 2 steps) to 20 s (120 k-points, 2 steps) on 16 vCPUs, summing to 84 s.", "r²SCAN+rVV10 single point with band energies, 3 runs (44 atoms, 24 k-points): from 7 s (bands at 15 k-points) to 13 s (bands at 106 k-points) on 16 vCPUs (AMD EPYC), summing to 29 s.", "Together these used 38 vCPU-minutes."]}}